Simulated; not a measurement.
{"formula": "ZrSi2O6", "space_group": "C2/c", "property": "refractive index and optical absorption", "method": {"name": "r²SCAN by independent particles, moved to HSE06's gap, without excitons, local fields, phonons or spin–orbit coupling", "program": "dft", "known_error": "In our tests on 54 crystals with direct gaps over 1.2 eV, it missed the refractive index measured below the gap by 3% on average, while Abbe numbers were about a quarter too high, and absorption near the edge was often only half the measured."}, "notes": ["The onsets share the error of HSE06's gap. In our tests on 19 crystals other than halides to which it gave over 6 eV, HSE06 missed the measured gap, mostly an edge of absorption, by 0.65 eV on average, and was usually too narrow.", "Coordinates of k are in the reciprocal axes of the conventional cell.", "The remaining notes are on the crystal's structure and ground state.", "The gap in r²SCAN is typically 20 to 30% too narrow, by our tests."], "values": {"refractive_index_at_long_wavelengths": 1.7, "electronic_permittivity": 2.88, "refractive_index_at_589_nm": 1.71, "refractive_index_at_589_nm_by_polarisation": {"at 3° from c": 1.68, "along b": 1.72, "nearly perpendicular to the bc plane": 1.74}, "birefringence_at_long_wavelengths": 0.054, "birefringence_at_589_nm": 0.058, "abbe_number": 56, "onset_of_direct_absorption_at_1_per_μm_eV": 6.88, "onset_above_band_gap_eV": 0.09, "onset_of_direct_absorption_at_10_per_μm_eV": 6.93, "direct_absorption_at_589_nm_per_μm": 0, "efficiency_of_an_ideal_solar_cell_0.5_μm_thick_by_direct_absorption_percent": 0.0}, "structure": {"cell": {"a": 9.901, "b": 9.202, "c": 5.373, "beta": 109.2}, "sites": [["Zr", "4e", 0, 0.1175, 0.25], ["Si", "8f", 0.2011, 0.4208, 0.2432], ["O", "8f", 0.1228, 0.0643, 0.6418], ["O", "8f", 0.1447, 0.2553, 0.2124], ["O", "8f", 0.1442, 0.4998, 0.9595]], "relaxed_in": "r²SCAN", "starting_structure": "a calculated one from the Alexandria database"}, "ground_state": {"method": "r²SCAN", "program": "dft", "energy_above_hull_meV_per_atom": 58, "magnetic_order": "none"}, "notes_on_the_results": {"notes": ["Every transition is moved up by 1.21 eV, which makes the least direct gap 6.88 eV, as in HSE06. The band gap in HSE06 is 6.79 eV, and without phonons nothing is absorbed between the two.", "The transition across r²SCAN's least direct gap, at a point near k = (0, 0.5, 0), is weak: its Kane energy 2|p|²/m is 0.54 eV, as a mean over polarisations. The first transition at that point whose mean Kane energy is 1 eV or more lies 1.53 eV higher. But absorption is strong just above that gap, so the transition across the least direct gap doesn't describe the edge.", "The polarisations' onsets lie close together: their spread, from where one reaches 1 per μm to where all do, is 0.08 eV.", "Up to 14 eV, the mean ε₂, smoothed, has peaks of 2.9 at 7.5 eV, 3.3 at 11.5 eV and 3.2 at 13.2 eV."]}, "run_times": {"this_property": ["HSE06 single point with band energies (18 atoms, 24 k-points, bands at 3 k-points): 18 s on 16 vCPUs (Intel Xeon).", "r²SCAN single point with independent-particle optics, 2 runs (18 atoms, 75 k-points): 14 s (1 k-point for the optics, 46 empty bands) and 4.2 min (65 empty bands) on 4 vCPUs (AMD EPYC).", "Together these used 22 vCPU-minutes."]}}